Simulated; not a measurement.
{"formula": "KCu(CO3)F", "space_group": "Pmc2_1", "property": "magnetic ground state among collinear orders", "method": {"name": "r²SCAN+U (U = 3 eV on Cu)", "program": "dft", "known_error": "It can choose the wrong order, or give one to a crystal that really has none, and on three antiferromagnets of divalent Cu in our tests, r²SCAN with a U made the strongest coupling 1.3 to 1.9 times the measured one. Its competing phases and elements may have used one too. Put on one zero, their energies agreed within 0.13 meV per atom in nine of ten, but about one magnetic run in fifty ended in another state."}, "notes": ["The moments are spins alone, and a site's is that within a sphere whose radius is about 0.4 of its atom's shortest bond.", "A label such as O1 counts that element's sites, in the structure's order.", "In our tests on ten oxides and oxychlorides of divalent Cu, the gap in r²SCAN with a U missed measured ones by 0.4 eV on average, and was from 1.0 too narrow to 0.4 too wide."], "caution": "Some of these results are doubtful; see the notes after them.", "structure": {"cell": {"a": 3.988, "b": 5.007, "c": 8.982}, "sites": [["K", "2a", 0, 0.2104, 0], ["Cu", "2b", 0.5, 0.2856, 0.3446], ["C", "2b", 0.5, 0.2829, 0.664], ["O", "2b", 0.5, 0.1441, 0.543], ["O", "2b", 0.5, 0.1678, 0.7894], ["O", "2b", 0.5, 0.4585, 0.1536], ["F", "2a", 0, 0.3093, 0.3509]], "relaxed_in": "r²SCAN+U (U = 3 eV on Cu)", "starting_structure": "a measured one from the Crystallography Open Database"}, "values": {"magnetic_order": "antiferromagnetic", "kind_of_order_is_decided_in_this_method": true, "net_moment_μB_per_formula_unit": 0.0, "site_moments_μB": {"Cu": [0.72, -0.72], "O1": [0.03, -0.03], "O3": [0.04, -0.04]}, "list_of_orders": [{"order": "the ground state's order (spins opposed in all of the Cu–Cu pairs at 4.02 Å, none at 4.97 Å and all at 4.99 Å)", "energy_meV_per_magnetic_atom": -39}, {"order": "spins opposed in all of the Cu–Cu pairs at 4.02 Å, all at 4.97 Å and all at 4.99 Å", "energy_meV_per_magnetic_atom": -39}, {"order": "spins opposed in all of the Cu–Cu pairs at 4.02 Å, none at 4.97 Å and half at 4.99 Å", "energy_meV_per_magnetic_atom": -38}, {"order": "spins opposed in all of the Cu–Cu pairs at 4.02 Å, all at 4.97 Å and half at 4.99 Å", "energy_meV_per_magnetic_atom": -38}, {"order": "parallel spins", "energy_meV_per_magnetic_atom": 0}]}, "ground_state": {"method": "r²SCAN+U", "program": "dft", "energy_above_hull_meV_per_atom": 0}, "notes_on_the_results": {"notes": ["By their coarse meshes of k-points, the list's energies can be several meV off.", "Spins are opposed in all of the Cu–Cu pairs at 3.99 Å and in all at 4.98 Å. The spins form alternating (102) layers, 3.0 Å apart. The pairs that F bridges at over 140° are Cu–F–Cu at 3.99 Å (172°), all opposed.", "This is the lowest state found from 13 collinear starts. The list's distances and energies, per Cu, are from rougher runs with fewer k-points, on the structure relaxed from parallel spins. With the two compared states relaxed and with the full k-points, this state lies 41 meV per Cu below parallel spins. The list leaves out further states, from −37 up.", "The electrons with a U may settle in several states, and this is the lowest that a search found in this cell."]}}